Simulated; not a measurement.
{"formula": "C13H14BrNO2S2", "space_group": "P-1", "property": "orbital make-up of the electronic states", "method": {"name": "r²SCAN+rVV10, with Löwdin's projections of the states", "program": "our DFT code", "known_error": "In our tests on 61 crystals, our DFT code and VASP agreed within 0.05 eV on a centre and 1 point on a share nine times in ten, but another choice of orbitals often changes a share by 10 to 60% of itself, and typically moves a centre by 0.1 eV, or by 0.3 for an early metal's d and 0.7 for a metal's p."}, "notes": ["Our DFT code projects the states on free atoms' orbitals, made orthogonal by Löwdin's method, and our own script averages over energy, so counts and shares are approximate.", "A shell's centre is the mean energy of the middle 80% of its filled states, over all its element's atoms, and its marks are the means around their 10% and 90% points. Its count includes its share of the bonds, so a formally empty shell has one too.", "What a shell has below the lowest energy that is counted, as in the 2s bands of N, O and F, is left out, so its count can be short.", "Energies are from the valence-band top, and states are counted down to −12 eV. A shell may have gaps between its marks, so its centre is a mean and needn't be a level. Weight in a distant band can pull a mark far out, and the centre too.", "The shares of the highest filled and the lowest empty state are means over any states that are degenerate with them. Those within 0.3 eV can differ, since a flatter band nearby can outweigh that state.", "The rest of the states lies in shells that aren't named, such as most elements' outer s, or in no orbital, as between the atoms.", "These states are calculated without spin–orbit coupling, which would split Br 4p.", "The remaining notes are on the crystal's structure and ground state.", "In a crystal of molecules, the gap in r²SCAN+rVV10 was typically 35 to 45% narrower than by G₀W₀ in our tests."], "values": {"filled_shells": {"C 2p": {"electrons_per_atom": 2.7, "centre_eV": -5.5, "lower_mark_eV": -9.3, "upper_mark_eV": -1.9}, "H 1s": {"electrons_per_atom": 0.6, "centre_eV": -5.75, "lower_mark_eV": -9.7, "upper_mark_eV": -3.1}, "O 2p": {"electrons_per_atom": 4.1, "centre_eV": -4.94, "lower_mark_eV": -8.4, "upper_mark_eV": -1.4}, "N 2p": {"electrons_per_atom": 3.5, "centre_eV": -3.82, "lower_mark_eV": -5.2, "upper_mark_eV": -2.0}, "S 3p": {"electrons_per_atom": 3.9, "centre_eV": -3.15, "lower_mark_eV": -6.8, "upper_mark_eV": -0.6}, "Br 4p": {"electrons_per_atom": 5.0, "centre_eV": -2.79, "lower_mark_eV": -5.9, "upper_mark_eV": -1.5}}, "shares_within_0.3_eV_of_the_valence_band_top_percent": {"C 2p": 52, "O 2p": 20, "S 3p": 15, "Br 4p": 6, "H 1s": 3, "N 2p": 3, "the rest": 2}, "shares_within_0.3_eV_of_the_conduction_band_bottom_percent": {"C 2p": 63, "N 2p": 14, "S 3p": 12, "H 1s": 2, "Br 4p": 1, "O 2p": 1, "the rest": 8}, "shares_of_the_highest_filled_state_percent": {"C 2p": 52, "O 2p": 19, "S 3p": 16, "Br 4p": 5, "H 1s": 3, "N 2p": 3, "the rest": 2}, "shares_of_the_lowest_empty_state_percent": {"C 2p": 61, "N 2p": 13, "S 3p": 13, "H 1s": 2, "Br 4p": 1, "the rest": 9}}, "structure": {"cell": {"a": 8.547, "b": 9.042, "c": 10.802, "alpha": 72.55, "beta": 79.94, "gamma": 61.67}, "sites": [["C", "2i", 0.0138, 0.2255, 0.2546], ["C", "2i", 0.0391, 0.7734, 0.5143], ["C", "2i", 0.067, 0.0878, 0.197], ["C", "2i", 0.0806, 0.345, 0.1992], ["C", "2i", 0.1067, 0.7656, 0.6281], ["C", "2i", 0.1784, 0.0725, 0.0874], ["C", "2i", 0.1757, 0.8123, 0.0898], ["C", "2i", 0.1905, 0.3342, 0.0872], ["C", "2i", 0.2402, 0.1988, 0.0301], ["C", "2i", 0.2685, 0.7664, 0.6207], ["C", "2i", 0.4033, 0.3069, 0.8621], ["C", "2i", 0.395, 0.3348, 0.5032], ["C", "2i", 0.4272, 0.9084, 0.7239], ["H", "2i", 0.0189, 0.9921, 0.2421], ["H", "2i", 0.0309, 0.8678, 0.098], ["H", "2i", 0.2267, 0.7225, 0.0279], ["H", "2i", 0.2346, 0.4332, 0.0451], ["H", "2i", 0.229, 0.7451, 0.1867], ["H", "2i", 0.2901, 0.4308, 0.824], ["H", "2i", 0.318, 0.0259, 0.6736], ["H", "2i", 0.3294, 0.3334, 0.5994], ["H", "2i", 0.3388, 0.2884, 0.4493], ["H", "2i", 0.3738, 0.4667, 0.4536], ["H", "2i", 0.496, 0.2621, 0.7832], ["H", "2i", 0.4722, 0.322, 0.93], ["H", "2i", 0.4393, 0.9231, 0.8178], ["H", "2i", 0.4479, 0.1186, 0.3325], ["O", "2i", 0.2324, 0.9431, 0.0275], ["O", "2i", 0.3464, 0.1766, 0.9224], ["N", "2i", 0.025, 0.2143, 0.5769], ["S", "2i", 0.3691, 0.7307, 0.7616], ["S", "2i", 0.3715, 0.8065, 0.4684], ["Br", "2i", 0.0243, 0.5302, 0.2742]], "relaxed_in": "r²SCAN+rVV10", "starting_structure": "a measured one from the Crystallography Open Database"}, "ground_state": {"method": "r²SCAN+rVV10", "program": "our DFT code", "energy_above_hull_meV_per_atom": 286, "magnetic_order": "none"}, "notes_on_the_results": {"notes": ["The remaining notes are on the crystal's structure and ground state.", "Its volume ends 8% smaller than in the measured structure from which it began. The calculation leaves out thermal and zero-point expansion."]}, "run_times": {"this_property": ["Our DFT code, r²SCAN+rVV10 single point with density of states (66 atoms, 48 k-points, 384-point k-mesh for the density of states): 5.4 min on 16 vCPUs (Intel Xeon)."]}}